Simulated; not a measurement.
{"formula": "Y2S3", "space_group": "Pnma", "property": "point defect", "of": {"defect": "Zr on Y's site", "site": ["Y", "4c", 0.0099, 0.25, 0.1869]}, "method": {"name": "r²SCAN supercell at one k-point, searched from several starting structures in PBEsol, corrected for its size, and set against HSE06's band edges", "program": "VASP 6.6.1, with our DFT code for the band edges and the permittivity, and pydefect 0.10.1 for the correction"}, "notes": ["Charges from +1 to −1 were calculated, in a supercell of 60 atoms whose images lie 10.5 Å apart. There, at one mean-value k-point, away from Γ, VASP relaxed eleven defect structures with PBEsol, and then, with r²SCAN, the best at each charge that the defect held. A relaxation stops, often at its first step in the second functional, once it is predicted to gain under 4 meV more in the first or 8 meV in the second, and that gain is counted. One that runs out of steps may have up to 50 meV left. The size correction (after Kumagai and Oba) uses a static permittivity of 16.5 to 18.2 by axis. Of two sites it is on the one that is lowest at a charge of +1, by 0.21 eV in PBEsol. Its other charges were started only there, and on another site its levels may differ.", "Only the nearest neighbours are listed, so longer bonds may be left out.", "The remaining notes are on the crystal's structure and ground state.", "A real form can lie above another if it is made at high pressure or temperature. DFT can also misrank two forms, as r²SCAN puts rutile above anatase, and hcp Co above bcc."], "caution": "Some of these results are doubtful; see the notes after them.", "values": {"host_band_gap_eV": 1.45, "stable_charges": [1, 0], "transition_levels": [{"charges": "+1/0", "above_valence_band_eV": 1.43, "below_conduction_band_eV": 0.02, "kind": "shallow donor"}], "formation_energy_with_fermi_level_at_valence_band_top_eV": {"+1": -1.27, "0": 0.15}, "formation_energy_with_fermi_level_in_mid_gap_eV": -0.55, "growth_for_these_energies": {"favours_the_defect": "most", "chemical_potentials_from_elements_at_0_K_eV": {"Zr": -1.82, "Y": -3.14}, "in_equilibrium_with": ["solid Zr₂S₃ (structure by analogy)"]}}, "structure": {"cell": {"a": 10.638, "b": 3.872, "c": 10.512}, "sites": [["Y", "4c", 0.0099, 0.25, 0.1869], ["Y", "4c", 0.1916, 0.25, 0.5046], ["S", "4c", 0.1188, 0.25, 0.9445], ["S", "4c", 0.273, 0.25, 0.1949], ["S", "4c", 0.4535, 0.25, 0.8729]], "relaxed_in": "r²SCAN", "starting_structure": "a calculated one from the Materials Project"}, "ground_state": {"method": "r²SCAN", "program": "our DFT code", "energy_above_hull_meV_per_atom": 17, "magnetic_order": "none"}, "notes_on_the_results": {"notes": ["Aligned by the mean electrostatic potential, HSE06's valence-band top lies 0.37 eV below r²SCAN's, and its conduction-band bottom 0.08 eV above r²SCAN's, whose gap is 1.00 eV with the supercell's settings. Unless it is said below, a deep level stays put while those edges move, so its depth changes by that edge's shift.", "The level (+1/0) is shallow: no deeper state of its electron was found by a search that began in PBEsol, and a hydrogen-like model with a calculated band mass of 0.47 free-electron masses binds it by roughly 0.022 eV.", "At a charge of +1, it has 7 S at 2.62 to 2.74 Å, where Y had 7 S at 2.74 to 2.81 Å.", "Where Zr has a partly filled d or f shell, its levels are less sure, since r²SCAN misplaces such a shell. At a charge of −1 the extra electrons spread widely from each of the search's usual starting structures that settled in PBEsol, whose conduction band lies too low. So four distorted starting structures were relaxed again at a k-point where that band lies 0.82 eV higher. None gave a settled structure with those electrons localised in the gap. A DX centre isn't ruled out.", "With the Fermi level less than 1.27 eV above the valence-band top its energy is below zero, so it would form until it had pushed the Fermi level back.", "The remaining notes are on the crystal's structure and ground state.", "The crystal lies 17 meV per atom above another structure of this formula, one built by analogy with a form of Tm₂S₃, in space group Ia-3.", "Another structure of this formula, a measured one (COD 4030479) in space group P2_1/m, lies 7 meV per atom below the crystal.", "At its size, the gap in r²SCAN is typically 20 to 40% too narrow, by our tests, and can be under half the real one."], "on_the_method": {"known_error": "Twenty donors' levels were 0.15 eV from measured ones on average, but the seven deeper than 0.1 eV were 0.4 off and the worst 1.4; formation energies were 0.5 eV off for Schottky and Frenkel pairs, nearly all in halides, and a like calculation of neutral oxygen vacancies was 0.8 eV off."}}, "run_times": {"this_property": ["Our DFT code, r²SCAN single point (20 atoms, 24 k-points): 11 s on 4 vCPUs (Intel Xeon).", "Our DFT code, HSE06 single point (20 atoms, 32 k-points): 57 s on 32 vCPUs (Intel Xeon).", "Our DFT code, r²SCAN single point with band energies (20 atoms, 48 k-points, bands at 4 k-points): 18 s on 4 vCPUs (Intel Xeon).", "Our DFT code, r²SCAN DFPT Γ-point phonons, permittivity and Born charges with their ground state (20 atoms, 72 k-points, further k-points of its own for the field's response): 2.7 min on 16 vCPUs (AMD EPYC).", "pydefect, finite-size charge corrections, 10 runs: 2 to 3 s each on 4 vCPUs, summing to 21 s.", "Its runs, timed or not, include those on the perfect crystal, and any on an element, but not those behind its hull of competing phases."]}}